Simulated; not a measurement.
{"formula": "Na2InGaTe4", "space_group": "I-4", "property": "effective masses", "method": {"name": "r²SCAN+rVV10 without spin–orbit coupling or phonons, as the bare bands' conductivity masses, averaged over each edge's carriers at 300 K", "program": "The DFT code and BoltzTraP2 26.3.1", "known_error": "In our tests against HSE06 with spin–orbit coupling, r²SCAN's mean masses were 8% off for the electrons of 12 semiconductors and 13% off for the holes of nine, which were mostly too light."}, "notes": ["A carrier's mass is the harmonic mean over directions.", "The distance to the next band is the least at one k-point, among the states within 0.1 eV of the edge.", "Spin–orbit coupling on its heavy atoms can change the masses markedly.", "The remaining notes are on the crystal's structure and ground state.", "The gap in r²SCAN+rVV10 is typically 20 to 30% too narrow, by our tests.", "With spin–orbit coupling a gap in r²SCAN+rVV10 is usually too narrow, so it needn't be nearer the real one than the gap without."], "structure": {"cell": {"a": 7.228, "c": 10.73}, "sites": [["Na", "2a", 0, 0, 0], ["Na", "2c", 0, 0.5, 0.25], ["In", "2b", 0, 0, 0.5], ["Ga", "2d", 0, 0.5, 0.75], ["Te", "8g", 0.2067, 0.2626, 0.6299]], "relaxed_in": "r²SCAN+rVV10", "starting_structure": "a calculated one from the Alexandria database"}, "values": {"electron_mass_mₑ": 0.25, "electron_masses_by_direction_mₑ": {"in the ab plane": 0.24, "along c": 0.28}, "electron_density_of_states_mass_mₑ": 0.24, "effective_density_of_conduction_states_at_300_K_per_cm3": 2.9e+18, "conduction_bottom_at": "Γ", "distance_to_the_next_conduction_band_eV": 0.74, "hole_mass_mₑ": 0.58, "hole_masses_by_direction_mₑ": {"in the ab plane": 0.88, "along c": 0.34}, "hole_density_of_states_mass_mₑ": 0.59, "effective_density_of_valence_states_at_300_K_per_cm3": 1.1e+19, "valence_top_at": "Γ", "distance_to_the_next_valence_band_eV": 0.41}, "ground_state": {"method": "r²SCAN+rVV10", "program": "dft", "energy_above_hull_meV_per_atom": 24, "magnetic_order": "none"}, "run_times": {"this_property": ["r²SCAN+rVV10 single point with band energies, 2 runs (8 atoms, 4×4×4 k-mesh): 25 s (bands at 34 k-points) and 27 s (bands at 52 k-points) on 4 vCPUs (Intel Xeon).", "r²SCAN+rVV10 single point with band energies, 4 runs (8 atoms, 4×4×4 k-mesh): from 10 s (bands at 140 k-points) to 29 s (bands at 320 k-points) on 16 vCPUs, summing to 77 s.", "BoltzTraP2, band interpolation and Boltzmann transport (8 atoms, 5 bands, 352 irreducible k-points): 23 s on 4 vCPUs (Intel Xeon).", "Together these used 26 vCPU-minutes."]}}